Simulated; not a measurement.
{"formula": "RbCoZrSe3", "space_group": "P2_1/m", "property": "band gap", "method": {"name": "HSE06, without phonons or spin–orbit coupling", "program": "dft", "known_error": "In our tests on 44 magnetic insulators of 3d metals, HSE06 missed the measured gap, mostly an edge of absorption, by 0.7 eV on average, and was usually too wide."}, "notes": ["HSE06 can open a false gap in a magnetic chalcogenide, pnictide or intermetallic compound of V, Cr, Fe, Co or Ni that is really a metal, or make a real gap far too wide: in one of our tests three times the measured one.", "Coordinates of k are in the reciprocal axes of the conventional cell.", "The remaining notes are on the crystal's structure and ground state.", "r²SCAN's large moments can open a gap in a chalcogenide or pnictide of Fe, Co or Ni that is really a metal, as FeSe is, though a real gap may also be over twice as wide.", "r²SCAN+rVV10 can choose the wrong magnetic order, or give one to a crystal that really has none."], "caution": "The crystal's structure or ground state is in some doubt; see the notes after the results.", "structure": {"cell": {"a": 9.029, "b": 3.844, "c": 9.703, "beta": 113.46}, "sites": [["Rb", "2e", 0.2312, 0.25, 0.2531], ["Co", "2e", 0.0812, 0.25, 0.6057], ["Zr", "2e", 0.692, 0.25, 0.164], ["Se", "2e", 0.1131, 0.25, 0.8643], ["Se", "2e", 0.5292, 0.25, 0.8531], ["Se", "2e", 0.7865, 0.25, 0.4587]], "relaxed_in": "r²SCAN+rVV10", "starting_structure": "a calculated one from the Alexandria database"}, "values": {"band_gap_eV": 0.97, "gap_type": "indirect", "valence_top_at": "Γ", "conduction_bottom_at": "zone-boundary point k = (0, 0, 0.5)", "least_direct_gap_eV": 1.13, "least_direct_gap_at": "Γ"}, "ground_state": {"method": "r²SCAN+rVV10", "program": "dft", "energy_above_hull_meV_per_atom": 0, "band_gap_eV": 0.53, "magnetic_order": "antiferromagnetic"}, "notes_on_the_results": {"notes": ["The remaining notes are on the crystal's structure and ground state.", "Against the structure on which the magnetic orders were first compared, the lowest one's relaxation strains the crystal by up to 1.1% and shifts atoms by up to 0.13 Å."]}, "run_times": {"this_property": ["HSE06 single point with band energies, 2 runs (12 atoms, 30 k-points, bands at 6 k-points, spin-polarised): 92 s each on 16 vCPUs (Intel Xeon).", "PBEsol+U single point, 2 runs (12 atoms, 12 k-points, spin-polarised): 17 to 18 s each on 4 vCPUs (Intel Xeon).", "PBEsol+U search for the lowest filling of the orbitals (12 atoms, 12 k-points, spin-polarised, light settings): 1.8 min on 4 vCPUs (Intel Xeon).", "Together these used 58 vCPU-minutes."]}}